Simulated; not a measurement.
{"formula": "ZrAu2", "space_group": "I4/mmm", "property": "relaxed structure and ground state", "method": {"name": "rVV10", "program": "VASP 6.6.1", "in_general": "The crystal is relaxed with density functional theory in VASP, a plane-wave PAW code, using rVV10, a nonlocal van der Waals functional, with spin. DFT starts from a learned potential's guess (PET-MAD or PET-OMat) where that lies near the starting structure, and from the starting structure too where the guess goes far. A few collinear magnetic orders are tried wherever a moment survives, and the relaxation keeps the starting symmetry unless such an order lowers it. All this is at 0 K, for perfectly ordered crystals, without zero-point energy, spin–orbit coupling or a Hubbard U. VASP gives the energies, forces and stresses, and our own optimiser moves the atoms and the cell, with the stress corrected for the finite cutoff."}, "values": {"volume_Å3_per_atom": 19.59, "density_g_per_cm3": 13.71, "formation_energy_eV_per_atom": -0.582, "band_gap_eV": 0.0, "magnetic_order": "ferromagnetic", "net_spin_moment_μB_per_formula_unit": 0.19, "largest_atomic_spin_moment_μB": 0.11}, "structure": {"cell": {"a": 3.624, "c": 8.946}, "sites": [["Zr", "2a", 0, 0, 0], ["Au", "4e", 0, 0, 0.3326]], "relaxed_in": "rVV10", "starting_structure": "a calculated one from the Materials Project", "before_relaxation": {"space_group": "I4/mmm", "cell": {"a": 3.57, "c": 8.831}, "sites": [["Zr", "2a", 0, 0, 0], ["Au", "4e", 0, 0, 0.3317]]}}, "notes_on_the_results": {"notes": ["Relaxed ZrAu₂: space group I4/mmm, 3 atoms in the primitive cell, 19.59 Å³ per atom, 13.71 g/cm³", "Neighbours: Zr has 10 Au (8 at 2.97 and 2 at 2.98 Å) and 4 Zr at 3.62 Å. Au has 5 Au (4 at 2.96 and 1 at 3.00 Å) and 5 Zr (4 at 2.97 and 1 at 2.98 Å).", "Formation energy: −0.582 eV per atom, from hcp Zr (space group P6_3/mmc) and fcc Au (space group Fm-3m).", "Magnetism: undecided, since no order with opposed spins was tried. The results here are for parallel spins, which make it ferromagnetic, with a net moment of 0.19 μB per formula unit (μ₀M = 0.038 T). The moments within atomic spheres, whose radii are about 0.4 of each atom's shortest bond and so grow with it, are Zr 0.11 μB. DFT often gives a metal weak moments that the real one lacks, so these may not be real.", "This is the lowest state found from two collinear starts. On the structure relaxed from parallel spins, rougher runs with fewer k-points give the states these energies in meV per Zr: parallel, 0; no moments, +2.7. With each relaxed and with the full k-points, the best other state lies 2.1 meV per Zr higher.", "Band gap (rVV10): none, so it is a metal. The density of states at the Fermi level, averaged over about 0.1 eV, is 0.53 per eV per atom. Its spin polarisation is 9%, in favour of the majority spin."]}, "run_times": {"this_calculation": ["VASP, rVV10 single point, 3 runs (3 atoms, light settings): from 17 s (400 k-points) to 35 s (400 k-points, spin-polarised) on 16 vCPUs (Intel Xeon), summing to 75 s.", "The learned potential PET-OMat, finite-difference Hessian to precondition DFT's relaxation, 3 runs (3 atoms): 7 to 10 s each on 4 vCPUs (AMD EPYC), summing to 26 s.", "VASP, rVV10 relaxation, 3 runs (3 atoms): from 2.4 min (400 k-points, spin-polarised, 3 steps) to 6.3 min (1,944 k-points, spin-polarised, 4 steps) on 16 vCPUs (Intel Xeon), summing to 12 min.", "VASP, rVV10 single point with band energies (3 atoms, 1,944 k-points, bands at 184 k-points, spin-polarised): 2.6 min on 16 vCPUs (Intel Xeon).", "Together these used 4.3 vCPU-hours."]}}